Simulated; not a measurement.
{"formula": "Ti2Pd2Pt", "space_group": "Cmcm", "property": "electric field gradients and quadrupole couplings", "method": {"name": "r²SCAN", "program": "our DFT code", "known_error": "These runs use's own PAW data, which differ from the ground state's."}, "notes": ["The gradients are for atoms at rest. Vzz is the tensor's principal value of largest size. A coupling is the size of eQVzz/h, for the isotope's tabulated quadrupole moment Q (Stone, IAEA, INDC(NDS)-0833, 2021).", "Spin–orbit coupling is left out, which can move the gradients at and beside Pt. In our tests it moved some heavy elements' by next to nothing, and Bi's in Bi₂Se₃ by over half.", "We haven't compared a gradient at Pt with measurement, so the known error doesn't cover it."], "caution": "Some of these results are doubtful; see the notes after them.", "values": {"sites": {"Ti": {"Vzz_1e21_V_per_m2": 1.21, "asymmetry": 0.45, "isotope": "49Ti", "quadrupole_coupling_size_MHz": 7.25, "highest_NQR_line_MHz": 1.52}, "Pd": {"Vzz_1e21_V_per_m2": -5.92, "asymmetry": 0.07, "isotope": "105Pd", "quadrupole_coupling_size_MHz": 94.5, "highest_NQR_line_MHz": 28.3}, "Pt": {"Vzz_1e21_V_per_m2": -8.63, "asymmetry": 0.84, "Vzz_axis": "along a (towards a neighbouring Pd)"}}}, "structure": {"cell": {"a": 14.222, "b": 4.721, "c": 4.577}, "sites": [["Ti", "8g", 0.1066, 0.2249, 0.25], ["Pd", "8g", 0.1958, 0.7124, 0.25], ["Pt", "4c", 0, 0.6965, 0.25]], "relaxed_in": "r²SCAN", "starting_structure": "a calculated one, made by putting other elements into a structure from the Materials Project or the Crystallography Open Database and relaxing it with the learned potential PET-OMat"}, "ground_state": {"method": "r²SCAN", "program": "our DFT code", "energy_above_hull_meV_per_atom": 2, "magnetic_order": "none"}, "notes_on_the_results": {"notes": ["By Löwdin's projections in our DFT code, Pt's d orbitals hold 8.93 electrons, and dxy + dx²−y² − (dxz + dyz)/2 − dz² is +0.04, with z along the axis of Vzz. These counts move charge from anions to cations, so they compare only between sites with like neighbours, and to about 0.03 electron. A positive imbalance makes Vzz more positive, but uneven p orbitals, which aren't counted, often outweigh it.", "The gradient at Pd and Pt is what is left of large parts that cancel. In our repeats of gradients over 0.3 × 10²¹ V/m² that passed our other checks, our DFT code's and VASP's sizes differed by over a quarter at 3 of 36 sites of Pd.", "At Ti and Pd, a coarser mesh of k-points may change the gradient by up to a quarter, or by 0.04 × 10²¹ V/m² where it is small.", "Where the asymmetry is near 1, Vzz's sign and axis say little."]}, "run_times": {"this_property": ["Our DFT code, r²SCAN single point with electric field gradients (10 atoms, 2,496 k-points): 1.7 min on 4 vCPUs (Intel Xeon).", "Our DFT code, r²SCAN single point with electric field gradients on a coarser k-mesh as a check (10 atoms, 1,200 k-points): 51 s on 4 vCPUs (Intel Xeon).", "Our DFT code, r²SCAN single point (10 atoms, 576 k-points): 38 s on 4 vCPUs (AMD EPYC).", "Together these used 13 vCPU-minutes."]}}